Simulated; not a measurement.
{"formula": "Nd4Ge3S12", "space_group": "R3c", "property": "electric field gradients and quadrupole couplings", "method": {"name": "r²SCAN", "program": "our DFT code", "known_error": "In our tests on 74 crystals, 83 quadrupole couplings of various elements lay typically 10% from the measured ones, and within 25% four times in five, though small ones can be far off."}, "notes": ["The gradients are for atoms at rest. Vzz is the tensor's principal value of largest size. A coupling is the size of eQVzz/h, for the isotope's tabulated quadrupole moment Q (Stone, IAEA, INDC(NDS)-0833, 2021). A site's number counts its element's sites in the structure's order.", "Any hyperfine field from the 4f moments of Nd is left out.", "The remaining notes are on the crystal's structure and ground state.", "Nd is calculated as trivalent, with its 4f electrons held in the core, so their moment and levels are left out. Its PAW file is pslibrary's, regenerated with an added f projector that was set by agreement with VASP.", "The gap in r²SCAN is usually too narrow, but the 4f levels that are left out, above all Pr's and Tb's, can really lie inside a wide gap, and make the real one narrower still."], "structure": {"cell": {"a": 19.434, "c": 7.998}, "sites": [["Nd", "6a", 0, 0, 0], ["Nd", "18b", 0.0051, 0.2334, 0.2116], ["Ge", "18b", 0.1466, 0.4675, 0.3268], ["S", "18b", 0.0635, 0.3933, 0.526], ["S", "18b", 0.0872, 0.2016, 0.5034], ["S", "18b", 0.1237, 0.0609, 0.25], ["S", "18b", 0.1527, 0.3792, 0.1643]], "relaxed_in": "r²SCAN", "starting_structure": "a calculated one from the Materials Project"}, "values": {"sites": {"Nd1": {"Vzz_1e21_V_per_m2": null}, "Nd2": {"Vzz_1e21_V_per_m2": null}, "Ge": {"Vzz_1e21_V_per_m2": 4.88, "asymmetry": 0.72, "isotope": "73Ge", "quadrupole_coupling_size_MHz": 23.1, "highest_NQR_line_MHz": 3.69}, "S1": {"Vzz_1e21_V_per_m2": 15.3, "asymmetry": 0.34, "Vzz_axis": "towards a neighbouring Ge", "isotope": "33S", "quadrupole_coupling_size_MHz": 25.7, "highest_NQR_line_MHz": 13.1}, "S2": {"Vzz_1e21_V_per_m2": 13.9, "asymmetry": 0.34, "Vzz_axis": "towards a neighbouring Ge", "isotope": "33S", "quadrupole_coupling_size_MHz": 23.4, "highest_NQR_line_MHz": 11.9}, "S3": {"Vzz_1e21_V_per_m2": 11.6, "asymmetry": 0.17, "Vzz_axis": "towards a neighbouring Ge", "isotope": "33S", "quadrupole_coupling_size_MHz": 19.5, "highest_NQR_line_MHz": 9.8}, "S4": {"Vzz_1e21_V_per_m2": 12.8, "asymmetry": 0.26, "Vzz_axis": "towards a neighbouring Ge", "isotope": "33S", "quadrupole_coupling_size_MHz": 21.5, "highest_NQR_line_MHz": 10.8}}}, "ground_state": {"method": "r²SCAN", "program": "our DFT code", "energy_above_hull_meV_per_atom": 0, "magnetic_order_without_4f_moments": "none"}, "notes_on_the_results": {"notes": ["In 10²¹ V/m², Vzz comes out as −9.44 (asymmetry 0.00) at Nd1 and +12.4 (asymmetry 0.73) at Nd2. That isn't given as a value, since the 4f electrons are frozen as a round shell, which leaves out their own gradient.", "By Löwdin's projections, S1's p orbital along the axis of Vzz holds 1.29 electrons, and the two across it 1.70 each on average; S2's p orbital along the axis of Vzz holds 1.31 electrons, and the two across it 1.69 each on average; S4's p orbital along the axis of Vzz holds 1.31 electrons, and the two across it 1.67 each on average. These counts move charge from anions to cations, so they compare only between sites with like neighbours, and to about 0.03 electron. In our tests such counts followed large changes of a gradient, but not always those of about 10%."]}, "run_times": {"this_property": ["Our DFT code, r²SCAN single point with electric field gradients (38 atoms, 54 k-points): 23 s on 16 vCPUs (AMD EPYC).", "Our DFT code, r²SCAN single point (38 atoms, 54 k-points): 42 s on 16 vCPUs (AMD EPYC).", "Together these used 17 vCPU-minutes."]}}